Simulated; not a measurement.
{"formula": "MgCd2Te3", "space_group": "Cc", "property": "point defect", "of": {"defect": "Mg on Cd's site", "site": ["Cd", "4a", 0.0013, 0.4166, 0.0012]}, "method": {"name": "HSE06 supercell at one k-point, with the atoms held where r²SCAN+rVV10 left them after a search in PBEsol, and corrected for its size", "program": "VASP 6.6.1, with our DFT code for the band gap and the permittivities, and pydefect 0.10.1 for the correction", "known_error": "This sort of defect wasn't checked systematically, but donors' levels deeper than 0.1 eV were 0.3 eV from measured ones on average, and anion vacancies' 0.5 eV."}, "notes": ["Charges from +2 to −2 were calculated, in a supercell of 48 atoms whose images lie 12.1 Å apart. There, at one mean-value k-point, away from Γ, VASP relaxed 17 defect structures with PBEsol, and then, with r²SCAN+rVV10, the best at each charge that the defect held. A relaxation stops, often at its first step in the second functional, once it is predicted to gain under 4 meV more in the first or 8 meV in the second, and that gain is counted. One that runs out of steps may have up to 50 meV left. The size correction (after Kumagai and Oba) uses a static permittivity of 9.1 to 9.2 by axis. Of two sites it is on the one that is lowest at a charge of 0, by 0.00 eV in PBEsol. Its other charges were started only there, and on another site its levels may differ.", "An electron that might trap itself beside it wasn't sought. Only the nearest neighbours are listed, so longer bonds may be left out.", "The remaining notes are on the crystal's structure and ground state.", "The gap in r²SCAN+rVV10 is typically 20 to 30% too narrow, by our tests.", "With spin–orbit coupling a gap in r²SCAN+rVV10 is usually too narrow, so it needn't be nearer the real one than the gap without."], "structure": {"cell": {"a": 7.946, "b": 13.766, "c": 7.953, "beta": 109.47}, "sites": [["Mg", "4a", 0, 0.0829, 0], ["Cd", "4a", 0.0007, 0.2493, 0.5018], ["Cd", "4a", 0.0013, 0.4166, 0.0012], ["Te", "4a", 0.3715, 0.0836, 0.1244], ["Te", "4a", 0.3776, 0.2522, 0.6251], ["Te", "4a", 0.3784, 0.4189, 0.1291]], "relaxed_in": "r²SCAN+rVV10", "starting_structure": "a calculated one from the Alexandria database"}, "values": {"host_band_gap_eV": 2.15, "stable_charges": [0], "transition_levels": []}, "ground_state": {"method": "r²SCAN+rVV10", "program": "our DFT code", "energy_above_hull_meV_per_atom": 2, "magnetic_order": "none"}, "notes_on_the_results": {"notes": ["VASP then ran HSE06 on one of the defect's structures and on the perfect cell, with the atoms held. Those are the states that were stable in r²SCAN or might become so, and the hybrid hasn't tested any other charge. The valence-band top is the perfect cell's highest level, moved by r²SCAN's step from its k-point to the true top, and the gap of 2.1 eV is HSE06's by our DFT code. These values leave out spin–orbit coupling, which narrows the ground state's gap by 0.26 eV.", "The defect is neutral at every Fermi level, with no level found in the gap. No positive state was found to be stable in the gap. No negative state was found to be stable in the gap.", "Counting from the valence-band top, the study from r²SCAN+rVV10's energies, in the same gap, has no level in the gap.", "At a charge of 0, it has 4 Te at 2.80 Å, where Cd had 4 Te at 2.83 Å."]}, "run_times": {"this_property": ["Our DFT code, r²SCAN single point, 2 runs (12 atoms): 16 s (3×3×3 k-mesh) and 43 s (96 k-points) on 4 vCPUs (Intel Xeon 6975P-C).", "Our DFT code, r²SCAN single point with band energies, 3 runs (12 atoms): from 18 s (3×3×3 k-mesh, bands at 5 k-points) to 40 s (3×3×3 k-mesh, bands at 80 k-points) on 4 vCPUs, summing to 88 s.", "Our DFT code, HSE06 single point (12 atoms, 3×3×3 k-mesh): 2.4 min on 16 vCPUs (AMD EPYC).", "Our DFT code, r²SCAN DFPT Γ-point phonons, permittivity and Born charges with their ground state (12 atoms, 36 k-points, 180-point k-mesh for the density and further k-points of its own for the field's response): 11 s on one H100 GPU.", "pydefect, finite-size charge corrections, 13 runs: 2 to 4 s each on 4 vCPUs (AMD EPYC), summing to 38 s.", "Its runs, timed or not, include those on the perfect crystal, and the semilocal search for the defect's structures."]}}